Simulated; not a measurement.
{"formula": "La6Mg23Ir", "space_group": "Fm-3m", "property": "relaxed structure and formation energy", "method": {"name": "r²SCAN", "program": "dft", "known_error": "On alloys and other crystals with few anions or none in our tests, it missed measured formation enthalpies by 0.05 eV per atom and volumes by 1.5% on average. Its competing phases and elements may have used any of our builds. Put on one zero, their energies agreed within 0.13 meV per atom in nine of ten, but about one magnetic run in fifty ended in another state."}, "notes": ["A learned potential took the relaxation's first steps, and DFT finished it. No distortion of lower symmetry was looked for, except any that an order of spins or orbitals brings, so the crystal may be unstable against one.", "The values with spin–orbit coupling rest on a further run, with no atom moved. All the others leave it out.", "The hull is built from a list of measured and predicted phases of these elements, in the same method. Most of those were relaxed by a learned potential and then loosely by DFT, which in a few left the potential's cell as it was.", "In our tests the cohesive energies of 22 transition metals missed by 0.4 eV per atom on average, and a compound carries its elements' errors in proportion.", "The states at the Fermi level are averaged over about 0.1 eV.", "A label such as Mg1 counts that element's sites, in the structure's order.", "The formation energy is relative to double hcp La, hcp Mg and fcc Ir.", "Our list of phases has no other structure of this formula, so none was compared."], "structure": {"cell": {"a": 14.648}, "sites": [["La", "24e", 0.3024, 0, 0], ["Mg", "4a", 0, 0, 0], ["Mg", "24d", 0, 0.25, 0.25], ["Mg", "32f", 0.1215, 0.1215, 0.1215], ["Mg", "32f", 0.3263, 0.3263, 0.3263], ["Ir", "4b", 0.5, 0.5, 0.5]], "relaxed_in": "r²SCAN", "before_relaxation": {"source": "a guess, made by putting other elements into another crystal's structure, and relaxing or resizing it with learned potentials", "space_group": "Fm-3m", "cell": {"a": 14.624}, "sites": [["La", "24e", 0.3021, 0, 0], ["Mg", "4a", 0, 0, 0], ["Mg", "24d", 0, 0.25, 0.25], ["Mg", "32f", 0.1208, 0.1208, 0.1208], ["Mg", "32f", 0.3268, 0.3268, 0.3268], ["Ir", "4b", 0.5, 0.5, 0.5]]}}, "values": {"formation_energy_eV_per_atom": -0.182, "energy_above_hull_meV_per_atom": 0, "cohesive_energy_eV_per_atom": 2.52, "band_gap_eV": 0.0, "states_at_fermi_level_per_eV_per_atom": 0.86, "unenhanced_sommerfeld_coefficient_mJ_per_K2_per_mol_of_atoms": 2.03, "density_g_per_cm3": 3.35, "volume_Å3_per_atom": 26.19, "magnetic_order": "none", "formation_energy_with_spin_orbit_eV_per_atom": -0.181, "band_gap_with_spin_orbit_eV": 0.0, "states_at_fermi_level_with_spin_orbit_per_eV_per_atom": 0.79, "dimensions_of_bonding": 3, "is_polar": false, "nearest_neighbours_Å": {"La–Ir": 2.89, "Mg–Mg": 3.0}, "neighbours": {"La": "1 Ir at 2.89 Å and 12 Mg (4 at 3.61, 4 at 3.65 and 4 at 3.74 Å)", "Mg1": "8 Mg at 3.08 Å [cube]", "Mg2": "8 Mg (4 at 3.00 and 4 at 3.20 Å) and 4 La at 3.74 Å [icosahedron]", "Mg3": "10 Mg at 3.08 to 3.56 Å and 3 La at 3.65 Å", "Mg4": "9 Mg (3 at 3.00, 3 at 3.16 and 3 at 3.19 Å) and 3 La at 3.61 Å [icosahedron]", "Ir": "6 La at 2.89 Å [octahedron]"}, "lowest_mixture_of_other_formulas": [{"formula": "LaMg3", "space_group": "Fm-3m", "share_of_atoms": 0.497, "formation_energy_eV_per_atom": -0.152, "structure_is_from": "the Materials Project"}, {"formula": "La2Mg17", "space_group": "P6_3/mmc", "share_of_atoms": 0.403, "formation_energy_eV_per_atom": -0.093, "structure_is_from": "the Materials Project"}, {"formula": "LaMgIr", "space_group": "Pnma", "share_of_atoms": 0.1, "formation_energy_eV_per_atom": -0.655, "structure_is_from": "Alexandria"}], "energy_above_that_mixture_meV_per_atom": -3}, "notes_on_the_results": {"notes": ["The relaxed crystal is itself among the listed phases, one built by analogy with a form of La₆Mg₂₃Sb.", "No lower state came from starting with parallel or opposed spins."]}, "run_times": {"relaxation_and_ground_state": ["The learned potential PET-MAD, first guess at the structure, which DFT may not use (30 atoms): 12 s on 4 vCPUs (AMD EPYC).", "r²SCAN single point, 2 runs (30 atoms): 19 s (4×4×4 k-mesh, light settings) and 24 s (16 k-points, spin-polarised) on 4 vCPUs (AMD EPYC).", "r²SCAN single point, 8 runs: from 9 s (30 atoms, 5×5×5 k-mesh) to 55 s (60 atoms, 32 k-points, spin-polarised, light settings) on 16 vCPUs, summing to 4.3 min.", "r²SCAN relaxation (30 atoms, 4×4×4 k-mesh, 4 steps): 13 s on 16 vCPUs (AMD EPYC).", "r²SCAN single point with band energies (30 atoms, 4×4×4 k-mesh, bands at 32 k-points): 23 s on 16 vCPUs (AMD EPYC).", "r²SCAN single point with density of states (30 atoms, 3×3×3 k-mesh, 6×6×6 k-mesh for the density of states): 12 s on 16 vCPUs (AMD EPYC).", "r²SCAN+SOC single point with density of states (30 atoms, 3×3×3 k-mesh, 6×6×6 k-mesh for the density of states): 40 s on 16 vCPUs (AMD EPYC).", "Together these used 96 vCPU-minutes."]}}